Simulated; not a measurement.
{"formula": "Mn2GaB2", "space_group": "Cmmm", "property": "Bader charges", "method": {"name": "r²SCAN, with Bader's analysis of the density", "program": "our DFT code", "known_error": "In our tests on over 100 crystals, our DFT code's and VASP's mean charges of an element differed by 0.01 e in the median, and by about 0.3 e at most, in perchlorates, where our DFT code's match a calculation with all the electrons."}, "notes": ["A Bader charge is not an oxidation state: in a salt it's usually smaller, and in an alloy it also counts how the atoms share the space.", "Our own script averages the atoms' charges, and gives any maximum of the density on a bond between two like atoms of a non-metal or metalloid to those atoms.", "Electrons between the atoms, as in an electride, count as an atom's unless the density has a maximum there.", "The remaining notes are on the crystal's structure and ground state.", "r²SCAN can give a metal moments that are too large, or that the real one lacks, and can choose the wrong order."], "structure": {"cell": {"a": 2.983, "b": 10.921, "c": 3.054}, "sites": [["Mn", "4i", 0, 0.1422, 0], ["Ga", "2c", 0.5, 0, 0.5], ["B", "4j", 0, 0.2906, 0.5]], "relaxed_in": "r²SCAN", "starting_structure": "a calculated one from the Open Quantum Materials Database"}, "values": {"mean_charges_e": {"Mn": 0.68, "Ga": 0.03, "B": -0.7}, "mean_basin_volumes_Å3": {"Mn": 9.9, "Ga": 13.5, "B": 8.3}}, "ground_state": {"method": "r²SCAN", "program": "our DFT code", "energy_above_hull_meV_per_atom": 89, "magnetic_order": "antiferromagnetic"}, "run_times": {"this_property": ["Our DFT code, r²SCAN single point with Bader charges (10 atoms, 864 k-points, spin-polarised): 28 s on 16 vCPUs (AMD EPYC)."]}}